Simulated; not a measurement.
{"film": "Al3Ti", "face": "Al₃Ti(110)", "precursor": "TiI4", "co_reactants": ["Al(N(CH3)2)3", "H2"], "about": "A calculated cycle of thermal atomic layer deposition (ALD), in growth on one face of the film itself, so it says nothing of nucleation on another material. Its values are calculated, and use a measurement only where they say so. The precursor and the process may never have been tried, and volatility wasn't calculated. * marks an adsorbed species, (g) a gas and (s) a solid. Formulas show which atoms are joined, and no multiple bonds.", "caveat": "In rev-vdW-DF2's tests of this slab with Cl, CO and an adatom, a finer k-mesh than the energies' moved an energy of adsorption by up to 0.03 eV (1.9%), a wider cell (where the site was the same) by 0.007 eV (0.5%), and more held layers by 0.07 eV (4.5%), where the percentages are of those energies' mean size.", "series": ["Thermal ALD on Al₃Ti(110) with Al(N(CH3)2)3 and then H2, in which the metal's precursor changes", "Thermal ALD on Al₃Ti(110) from TiI4, in which the co-reactant changes", "Thermal ALD from TiI4 and Al(N(CH3)2)3 and then H2, in which the film or its face changes"], "conditions": "TiI4 at 10 Pa for 2 s, then Al(N(CH3)2)3 at 100 Pa for 10 s, then H2 at 100 Pa for 10 s, each followed by 5 s in vacuum. Single Al(N(CH3)2)3 units are in equilibrium with larger molecules, which are taken to land as such units with no barrier.", "method": {"slab": "The slab was cut from the crystal at rev-vdW-DF2's lattice (a = 3.833, c = 8.610 Å), and is 8.1 Å thick, with its lowest 57% of atoms held and Al outermost. In rev-vdW-DF2 it had the lowest surface energy of 23 endings of 9 low-index faces that aren't polar, each in its smallest cell, at chemical potentials midway between those of the film's equilibria with its two neighbouring solids.", "dft": "Plane-wave PAW DFT in our DFT code. Each adsorbed fragment and each step was calculated alone on a slab about 11 to 14 Å wide. Learned potentials proposed poses and paths, and rev-vdW-DF2 gave the structures and the adsorbates' harmonic vibrations. r²SCAN+rVV10, optB88-vdW and RPBE are single points on those. optB88-vdW is close kin to rev-vdW-DF2, so their agreement shows little. RPBE has no dispersion, and can leave a molecule unbound on those structures, which acts as a false barrier to its landing, so its kinetics means little for bulky precursors.", "network": "The steps were listed by rule: the loss of each ligand, the scissions of small fragments, chosen transfers of H and of ligands, and the ways to volatile products. A step outside that list may be faster. A metal complex or silane that any of our cycles doses is taken only in the pose in which it lands, even where a step makes it on the face. Some have a form that is lower by 0.2 to about 2 eV, so such a step can be far too slow. A larger ligand breaks down only by the one or two routes that a rough search with the learned potential PET-MAD found easiest, and takes H in one order. That choice matters: for one Ru precursor, adding other cycles' carbon fragments cut the growth 7 to 600 times, and the precursor's own deposition thousands of times. The co-reactant by itself runs on all this cycle's steps, which depend on the precursor's ligands, so its own deposit, and whether growth counts as self-limited, can differ greatly between cycles on one face.", "rates": "Harmonic transition-state theory, on the adsorbates' own modes less a saddle's lowest, with those under 50 cm⁻¹ raised to that, and ideal gases with their full entropy. There's no tunnelling, and equivalent paths count once. Diffusion and a molecule's landing in its adsorbed state are assumed to have no barrier. An atom joins or leaves a solid, with no barrier, as a bare adatom. On a flat face a lone one usually lies well above the solid, so the last ligand may leave more easily at a real step or island. A metal atom can also do so with one of the face's O, as at a kink, and in a further run with one halogen. Either can give etching, which may or may not be real. Where DFT's layers of a compound film's own elements, or of Al or Zn, gather into islands, atoms also pass straight between those and the solids, which can speed etching as well as growth, though a step's values are a lone adatom's. Other atoms first have to leave theirs.", "simulation": "Our own mean-field rate equations, with 15 sites a nm² and nothing fitted to measurements, ran from the clean face for up to 100 cycles. Residues can go on building up for thousands, so even a growth that isn't marked as still changing may later fall, or stop. By-products never return, one with a metal, Si or B but no C or H leaves no faster than its vapour pressure in that functional allows (where it isn't also a reactant, and the calculated solids and 100 Pa of O2 can make it up; RPBE's is often many powers of ten above the others', and can give false etching), and the face keeps its structure. In a cycle, residues stay on top and block the face, and a solid that their chemical potentials favour is only noted. The precursor was also run by itself, on the steps that all its cycles on this face share, and once more with its metal's carbides, nitrides, oxides and phosphides free to grow and one atomic layer of the film within reach. Any carbon of its own can also become graphite, with no barrier, in a third such run, and in no other. In those three its own O, and its N except on a nitride, are crowded as its other fragments are. No other solid has a surface of its own, so the model can miss the growth of an oxide that ends a real window. The cycles ended sooner only where they repeated exactly, or were very slow to integrate. Any others are marked as still changing if their deposit varied by over 5% plus 0.005 atoms a nm² in the last 30, unless they swing. A swing's mean can depend on the time steps. The metal and each calculated compound of the film's two elements can grow, with no barrier to nucleation or to mixing, though a bare metal atom reaches a compound only through its pure solid, and one atomic layer of the earlier film can react in each cycle, or in the whole of a reactant's run by itself. Many windows rest on that depth. Bare foreign adatoms that are under 1e-20 a site name no solid, unless the face also holds islands of them, or bare carbon chains. A gas whose solids weren't calculated is assumed to have another halide's vapour pressure: TiI3 takes TiBr3's. In rev-vdW-DF2 at 300 °C, 37 pairs of one metal's like chlorides, bromides and iodides, of which at least one was under 100 Pa, differed by a mean 0.8 powers of ten (6% of the free energy of vaporisation), and Mo's and Rh's fluorides by up to 4.", "crowding": "A fragment's binding weakens as in DFT's layers of it, or of one with the same two or more atoms other than H, and steeply beyond the densest, which a small cell can make too sharp for a large ligand. Any other, and NH3, is raised by the layer's spreading pressure times its van der Waals footprint, and if it's volatile by at most its binding. Any attraction in DFT's layers is left out, unless single atoms gather into islands. A gas with a calculated vapour pressure counts as volatile above 1e-4 Pa, a sharp switch that can itself start or stop the growth. Only this cycle's own layers lend their curves, so another cycle on this face may crowd the same fragment differently. A molecule that may lie on top of the layer takes almost no room, so one that evaporates slowly can pile up past a layer. A metal complex's saddle is raised as its reactants are, and any other by the mean of its two sides. There are no hydrogen bonds between unlike species, so NH3 and H2O are hindered too much. In 5678 of our rev-vdW-DF2 calculations of a fragment or a saddle in a layer of another, made after this rule was chosen, the mean rise was 0.52 eV, and 0.80 eV by this rule, whose mean error was 0.50 eV (77% of the rises' mean size). 40% of those layers were of O, CO, Cl or F, and 75% on pure metals. A full layer can jam, since a step's products need their whole size in it, which can give a false lack of growth. Growth can be very sensitive to those sizes: making one residue 7% smaller cut one cycle's a hundredfold, and giving fragments that differ only in H their own sizes, in place of one, moved some onsets by over 200 K, in several functionals alike. The model also assumes that H crowds only H, that bare metal atoms crowd only each other, that a co-reactant's own O, N, halogen, Si, B, Al or Zn species crowd only each other (but for O beside a halide or oxide precursor), and that all the rest crowd each other. In DFT's layers those groups do crowd each other. The assumption stands in for a real layer's defects and for reactions on top of it, so the groups' amounts can add up to more than a real face holds. One further run has a single group. Where a layer was calculated in two cells, and its lone fragment binds more strongly in the wider one than in the narrower, that gain is left out, as is any smaller repulsion."}, "checks_against_measurements": ["This model missed our pass mark against published processes (70% of each outcome right, and temperatures within 50 K, better than guessing their median and 75% in order). So did an earlier version, whose cases guided its changes. It ran at its own doses, on flat faces, and is fitted to no case, but wasn't built blind to any. Growth counted, self-limited or not, at any temperature that the paper tried, unless one foreign solid stayed favoured. The figures are rev-vdW-DF2's. Its new cases are too few for a pass. Of 6 processes that grew the metal, it grew it in 3, but all of those are just old cases with one more dose. In 6 that grew an oxide or a nitride, it grew no metal, but nothing else either. For 7 precursors, its temperatures of decomposition were a mean 219 K from the published ones (42% of the absolute temperature; +162 K with its sign), or 120 K (23%; +40 K) if their carbon can become graphite, against 85 K for guessing their median. Many of the published ones are only upper bounds, and one is disputed. On the old cases, which are no test of the changes, it grew the metal in 19 of the 24 that did (RPBE in 4, and rev-vdW-DF2 in 2 if every adsorbate crowds every other), and wrongly in 3 of the 11 that didn't. It was off by 78 K (16%; +58 K) in 18 lowest reported temperatures of growth, against 47 K for guessing, and by 267 K (50%; +255 K) in 8 of decomposition, or 126 K (24%; +37 K) with graphite, against 86 K. Temperatures outside 50 to 650 °C count as those ends, and without graphite 9 of the 15 precursors didn't decompose below 650 °C. Most of the processes that grew the metal burn the ligands of Ru, Rh or Ir, and none confirms the model's growth from a chloride, or of a silicide or an aluminide.", "Against the tabulated enthalpies of 26 whole reactions of 12 precursors (halides, carbonyls and RuO₄), for each molecule of precursor, the mean absolute error was 1.57 eV (47% of the mean size) in rev-vdW-DF2, 1.59 (47%) in r²SCAN+rVV10, 1.94 (57%) in optB88-vdW and 1.76 (52%) in RPBE. Every one was too far uphill in every method, so the methods' spread doesn't show this error. VASP repeated three of them in all but RPBE, and was a further 0.05 to 0.36 eV uphill (2% to 13% of the error). In rev-vdW-DF2, 93 differences between them of over 0.3 eV (5.1 on average) were 15% off, and 95% had the right sign. So rev-vdW-DF2 missed our pass mark (0.5 eV and 15%). For 3 that burn two precursors' ligands, the mean absolute error was 5.53 eV (8.9% of the mean size) in rev-vdW-DF2, 4.46 (7.1%) in r²SCAN+rVV10, 5.67 (9.1%) in optB88-vdW and 4.88 (7.8%) in RPBE. So rev-vdW-DF2 missed our pass mark (the same).", "Against 15 barriers of small molecules on Ru, Rh, Ir and NiAl, derived from measurements (three are those of functionals that match molecular beams, one of them RPBE), the mean absolute error was 0.41 eV (46% of the mean size) in rev-vdW-DF2, 0.50 (55%) in r²SCAN+rVV10, 0.35 (39%) in optB88-vdW and 0.16 (18%) in RPBE. On average rev-vdW-DF2 put the 7 from the gas 0.56 eV (77%) too low, the 5 splittings on the surface 0.29 eV (31%) too low and the 3 recombinations 0.28 eV (22%) too high. In rev-vdW-DF2, 29 differences between them of over 0.2 eV (0.87 on average) were 58% off, and 86% had the right sign. So rev-vdW-DF2 missed our pass mark (0.2 eV and 25%, with differences under 50% off and 85% right in sign). RPBE met it. Trends between faces are barely tested. No measured case had a halogen, a precursor or a large ligand, or was on Mo or a silicide.", "Against 9 binding energies of H, O and small molecules on Ru, Rh and Ir, derived from measurements, the mean absolute error was 0.33 eV (29% of the mean size) in rev-vdW-DF2, 0.49 (43%) in r²SCAN+rVV10, 0.33 (29%) in optB88-vdW and 0.29 (25%) in RPBE. In rev-vdW-DF2, all of them were too strong. RPBE's error is mostly that of NH₃ and two alkanes, which it binds too weakly or not at all. In rev-vdW-DF2, 7 differences between them of over 0.2 eV (0.61 on average) were 25% off, and 100% had the right sign. So rev-vdW-DF2 missed our pass mark (0.2 eV and 25%, with differences under 50% off and 85% right in sign). Trends between faces are barely tested. No measured case had a halogen, a precursor or a large ligand, or was on Mo or a compound."], "this_network": {"fragments": 67, "steps": {"with a saddle": 104, "with no saddle on their lowest proposed path": 1, "with an estimated top": 4, "dropped, since a fragment of theirs falls apart by itself": 1}, "layers": 15}, "how_steps_are_given": "Each functional's list is the reaction energy and the barrier (electronic, in eV), and log10 of the rate constant per second at 200, 300 and 400 °C. All are for the bare face, and count from reactants that lie apart, so crowding changes them. A rate is the constant times each reactant's coverage, and a landing's is for one site at its dose's pressure. The bonds and the prefactor are rev-vdW-DF2's, and the prefactor goes with the electronic barrier at 300 °C. The lists of fastest steps rank only scissions, chosen transfers and desorption, and not additions or most other reverse steps, which may be faster.", "cycle": {"simulation": "rev-vdW-DF2's at 400 °C", "outcome": "etching, with solid TiN favoured; a dose converts or removes nearly all of the main solid within reach, so the amounts may depend on that assumed depth", "route": "A closed route for one unit of film, which doesn't run at any useful rate. It's pieced together from the commonest steps in any of that simulation's cycles, with a preference for taking up a co-reactant and for ordinary by-products. On balance this route takes up no H2.", "net": {"reaction": "13/6 [Al(N(CH3)2)3]2(g) + TiI4(g) → Al3Ti(s) + 4/3 AlI3(g) + 13 CH3NCH2(g) + 13/2 H2(g)", "electronic energy, and free energy at 200, 300 and 400 °C with each gas at 1 bar, in eV": {"rev-vdW-DF2": [22.2, 6.54, 3.8, 1.04], "r²SCAN+rVV10": [24.38, 8.72, 5.97, 3.22], "optB88-vdW": [23.18, 7.52, 4.77, 2.02], "RPBE": [16.25, 0.59, -2.15, -4.91]}, "agreement": "The functionals disagree on the sign at 300 °C, where they differ by up to 8.12 eV, or 195% of its mean size.", "by_other_methods": {"about": "Enthalpy at 298 K, partly from measurement. The gases and the solid's free atoms are in each method, in Gaussians, with rev-vdW-DF2's vibrations. The atoms condense by their elements' measured enthalpies of sublimation (CRC Handbook, 2000), and a compound forms from its elements in rev-vdW-DF2. It has no spin–orbit coupling, whose lowering of a heavy atom would put deposition further downhill. No rate or simulation uses it. Against the tabulated enthalpies of 12 reductions of gaseous halides and oxides by H₂, the mean absolute error was 0.46 eV (20% of the mean size) in ωB97M-V, 0.55 (23%) in ωB97M(2) and 0.35 (15%) in CCSD(T). So ωB97M-V missed our pass mark (0.5 eV and 15%). On the 26 reactions by which the slabs' methods were checked, the mean absolute error was 0.72 eV (21% of the mean size) in ωB97M-V, 0.85 (25%) in ωB97M(2) and 0.32 (9.4%) in CCSD(T). On the 3 that burn ligands, the mean absolute error was 1.68 eV (2.7% of the mean size) in ωB97M-V, 1.68 (2.7%) in ωB97M(2) and 0.32 (2.1%) in CCSD(T) (on the 1 that gave a value). No scored case had Rh or Ir.", "enthalpy_at_25_°C_eV": {"ωB97M-V": 20.78, "ωB97M(2)": 21.44}}}, "doses": [{"dose": "TiI4", "sum": "13/3 Al(s) + TiI4(g) → Al3Ti(s) + 4/3 AlI3(g)", "steps": [{"step": "TiI4(g) → TiI4*", "rev-vdW-DF2": [-2.44, 0.0, 3.5, 3.5, 3.5], "r²SCAN+rVV10": [-2.67, 0.0, 3.5, 3.5, 3.5], "optB88-vdW": [-2.42, 0.0, 3.5, 3.5, 3.5], "RPBE": [-1.05, 0.0, 3.5, 3.5, 3.5]}, {"step": "Al(s) → Al*", "times": "13/3", "reaction_energy_eV": {"rev-vdW-DF2": 0.03, "r²SCAN+rVV10": 0.07, "optB88-vdW": 0.0, "RPBE": 0.03}}, {"step": "TiI4* + Al* → TiI3* + AlI*", "rev-vdW-DF2": [-0.24, 0.29, 9.8, 10.3, 10.7], "r²SCAN+rVV10": [-0.25, 0.36, 9.0, 9.7, 10.2], "optB88-vdW": [-0.23, 0.28, 9.9, 10.4, 10.8], "RPBE": [-0.42, 0.29, 9.7, 10.3, 10.7], "bonds_at_the_saddle": "Ti–I 4.49 Å, I–Al 3.20 Å", "log10_prefactor": 12.9}, {"step": "TiI3* → TiI2* + I*", "rev-vdW-DF2": [0.16, 0.33, 8.6, 9.2, 9.7], "r²SCAN+rVV10": [0.1, 0.3, 8.9, 9.5, 9.9], "optB88-vdW": [0.13, 0.27, 9.2, 9.7, 10.1], "RPBE": [0.01, 0.21, 9.9, 10.3, 10.6], "bonds_at_the_saddle": "Ti–I 4.68 Å", "log10_prefactor": 12.2}, {"step": "TiI2* → TiI* + I*", "rev-vdW-DF2": [0.56, 0.68, 5.0, 6.2, 7.1], "r²SCAN+rVV10": [0.5, 0.68, 4.9, 6.2, 7.1], "optB88-vdW": [0.55, 0.65, 5.3, 6.5, 7.3], "RPBE": [0.33, 0.6, 5.9, 7.0, 7.8], "bonds_at_the_saddle": "Ti–I 4.71 Å", "log10_prefactor": 12.2}, {"step": "TiI* → Ti* + I*", "rev-vdW-DF2": [0.76, 0.85, 3.4, 4.9, 6.0], "r²SCAN+rVV10": [0.86, 0.98, 2.0, 3.8, 5.0], "optB88-vdW": [0.76, 0.83, 3.5, 5.1, 6.1], "RPBE": [0.89, 0.95, 2.2, 4.0, 5.2], "bonds_at_the_saddle": "Ti–I 4.96 Å", "log10_prefactor": 12.4}, {"step": "Al* + I* → AlI*", "times": "1/3", "rev-vdW-DF2": [-0.14, 0.38, 8.3, 9.0, 9.5], "r²SCAN+rVV10": [-0.19, 0.43, 7.7, 8.5, 9.1], "optB88-vdW": [-0.15, 0.38, 8.3, 9.0, 9.5], "RPBE": [-0.2, 0.37, 8.4, 9.0, 9.5], "bonds_at_the_saddle": "Al–I 3.02 Å", "log10_prefactor": 12.3}, {"step": "AlI* + I* → AlI2*", "times": "4/3", "rev-vdW-DF2": [-0.3, 0.0, 12.8, 12.7, 12.6], "r²SCAN+rVV10": [-0.29, 0.0, 12.5, 12.5, 12.5], "optB88-vdW": [-0.29, 0.0, 12.7, 12.6, 12.6], "RPBE": [-0.2, 0.04, 11.9, 11.9, 12.0], "bonds_at_the_saddle": "Al–I 3.38 Å", "log10_prefactor": 12.7}, {"step": "AlI2* + I* → AlI3*", "times": "4/3", "rev-vdW-DF2": [0.03, 0.03, 11.8, 11.9, 12.0], "r²SCAN+rVV10": [0.06, 0.07, 11.5, 11.6, 11.7], "optB88-vdW": [0.04, 0.05, 11.7, 11.8, 11.9], "RPBE": [0.14, 0.15, 10.6, 10.9, 11.1], "bonds_at_the_saddle": "Al–I 3.01 Å", "log10_prefactor": 12.2}, {"step": "AlI3* → AlI3(g)", "times": "4/3", "rev-vdW-DF2": [2.43, 2.43, -8.1, -3.8, -0.8], "r²SCAN+rVV10": [2.47, 2.47, -8.6, -4.2, -1.1], "optB88-vdW": [2.38, 2.38, -7.5, -3.3, -0.4], "RPBE": [1.36, 1.36, 3.3, 5.7, 7.3], "log10_prefactor": 17.6}, {"step": "Ti* → Ti(s)", "reaction_energy_eV": {"rev-vdW-DF2": -0.8, "r²SCAN+rVV10": -0.58, "optB88-vdW": -0.79, "RPBE": -0.67}}, {"step": "Ti(s) + Al* → TiAl(s)", "reaction_energy_eV": {"rev-vdW-DF2": -0.86, "r²SCAN+rVV10": -0.98, "optB88-vdW": -0.83, "RPBE": -0.83}}, {"step": "1/2 TiAl(s) + Al* → 1/2 Al3Ti(s)", "times": "2", "reaction_energy_eV": {"rev-vdW-DF2": -0.42, "r²SCAN+rVV10": -0.49, "optB88-vdW": -0.39, "RPBE": -0.41}}]}, {"dose": "Al(N(CH3)2)3", "sum": "13/6 [Al(N(CH3)2)3]2(g) → 13/3 Al(s) + 13 CH3NCH2(g) + 13/2 H2(g)", "steps": [{"step": "[Al(N(CH3)2)3]2(g) → 2 Al(N(CH3)2)3*", "times": "13/6", "rev-vdW-DF2": [-3.46, 0.0, 4.7, 4.6, 4.3], "r²SCAN+rVV10": [-3.59, 0.0, 4.7, 4.6, 4.5], "optB88-vdW": [-3.37, 0.0, 4.7, 4.6, 4.5], "RPBE": [-1.0, 0.0, -0.3, -1.9, -4.0]}, {"step": "Al(N(CH3)2)3* → Al(N(CH3)2)2* + N(CH3)2*", "times": "13/3", "rev-vdW-DF2": [-0.44, 0.67, 6.0, 7.2, 8.1], "r²SCAN+rVV10": [-0.44, 0.78, 4.8, 6.3, 7.3], "optB88-vdW": [-0.38, 0.69, 5.8, 7.1, 8.0], "RPBE": [-0.58, 0.65, 6.3, 7.4, 8.3], "bonds_at_the_saddle": "Al–N 3.37 Å", "log10_prefactor": 13.1}, {"step": "Al(N(CH3)2)2* → Al(N(CH3)2)* + N(CH3)2*", "times": "13/3", "rev-vdW-DF2": [0.6, 1.16, 1.7, 3.9, 5.4], "r²SCAN+rVV10": [0.65, 1.28, 0.4, 2.8, 4.4], "optB88-vdW": [0.63, 1.17, 1.7, 3.8, 5.3], "RPBE": [0.62, 1.12, 2.2, 4.2, 5.7], "bonds_at_the_saddle": "Al–N 3.14 Å", "log10_prefactor": 14.1}, {"step": "Al(N(CH3)2)* → Al* + N(CH3)2*", "times": "13/3", "rev-vdW-DF2": [-0.17, 0.66, 6.7, 7.9, 8.8], "r²SCAN+rVV10": [-0.17, 0.79, 5.4, 6.8, 7.8], "optB88-vdW": [-0.19, 0.63, 7.1, 8.2, 9.0], "RPBE": [-0.2, 0.54, 8.0, 9.0, 9.7], "bonds_at_the_saddle": "Al–N 3.10 Å", "log10_prefactor": 13.7}, {"step": "N(CH3)2* → CH3NCH2* + H*", "times": "13", "rev-vdW-DF2": [0.84, 1.24, 1.4, 3.4, 4.8], "r²SCAN+rVV10": [0.94, 1.33, 0.4, 2.6, 4.1], "optB88-vdW": [0.82, 1.31, 0.6, 2.8, 4.3], "RPBE": [1.16, 1.48, -1.1, 1.3, 3.1], "bonds_at_the_saddle": "C–H 1.60 Å", "log10_prefactor": 14.3}, {"step": "CH3NCH2* → CH3NCH2(g)", "times": "13", "rev-vdW-DF2": [1.36, 1.36, 4.2, 6.6, 8.2], "r²SCAN+rVV10": [1.42, 1.42, 3.6, 6.1, 7.8], "optB88-vdW": [1.43, 1.43, 3.5, 6.0, 7.8], "RPBE": [0.39, 0.39, 13.0, 13.1, 13.1], "log10_prefactor": 18.6}, {"step": "2 H* → H2*", "times": "13/2", "note": "Its top is the highest of several saddles.", "rev-vdW-DF2": [0.25, 0.7, 6.2, 7.6, 8.6], "r²SCAN+rVV10": [0.32, 0.78, 5.4, 7.0, 8.1], "optB88-vdW": [0.21, 0.68, 6.4, 7.8, 8.8], "RPBE": [-0.02, 0.54, 7.9, 9.1, 9.9], "bonds_at_the_saddle": "H–H 0.78 Å", "log10_prefactor": 13.8}, {"step": "H2* → H2(g)", "times": "13/2", "rev-vdW-DF2": [0.05, 0.05, 11.3, 11.2, 11.1], "r²SCAN+rVV10": [0.05, 0.05, 11.3, 11.2, 11.2], "optB88-vdW": [0.06, 0.06, 11.1, 11.1, 11.0], "RPBE": [-0.01, 0.0, 11.9, 11.8, 11.6], "log10_prefactor": 11.7}, {"step": "Al* → Al(s)", "times": "13/3", "reaction_energy_eV": {"rev-vdW-DF2": -0.03, "r²SCAN+rVV10": -0.07, "optB88-vdW": 0.0, "RPBE": -0.03}}]}]}, "competing_reactions": {"fastest_steps_of_each_reactant_and_ligand": {"TiI4*": [{"step": "TiI4* → TiI3* + I*", "rev-vdW-DF2": [-0.1, 0.09, 11.6, 11.8, 11.9], "r²SCAN+rVV10": [-0.06, 0.04, 12.2, 12.2, 12.3], "optB88-vdW": [-0.08, 0.08, 11.7, 11.9, 12.0], "RPBE": [-0.22, 0.05, 12.1, 12.1, 12.2], "bonds_at_the_saddle": "Ti–I 3.66 Å", "log10_prefactor": 12.6}, {"step": "TiI4* + Al* → TiI3* + AlI*", "values": "as above"}, {"step": "Al(N(CH3)2)2* + TiI4* → Al(N(CH3)2)2I* + TiI3*", "note": "Its top is the highest of several saddles.", "rev-vdW-DF2": [-0.25, 0.18, 10.0, 10.3, 10.6], "r²SCAN+rVV10": [-0.23, 0.24, 9.3, 9.7, 10.1], "optB88-vdW": [-0.27, 0.15, 10.3, 10.6, 10.8], "RPBE": [-0.14, 0.46, 7.0, 7.9, 8.5], "bonds_at_the_saddle": "Ti–I 2.91 Å, Al–I 3.49 Å", "log10_prefactor": 11.9}, {"step": "TiI4* → TiI4(g)", "rev-vdW-DF2": [2.44, 2.44, -7.6, -3.3, -0.3], "r²SCAN+rVV10": [2.67, 2.67, -10.1, -5.3, -2.0], "optB88-vdW": [2.42, 2.42, -7.4, -3.1, -0.1], "RPBE": [1.05, 1.05, 7.1, 8.9, 10.1], "log10_prefactor": 18.1}], "Al(N(CH3)2)3*": [{"step": "Al(N(CH3)2)3* → Al(N(CH3)2)2* + N(CH3)2*", "values": "as above"}, {"step": "Al(N(CH3)2)3* + TiI4* → Al(N(CH3)2)3I* + TiI3*", "note": "Its top isn't a converged saddle, but is held where a learned potential's was.", "rev-vdW-DF2": [0.36, 1.06, 1.2, 3.2, 4.7], "r²SCAN+rVV10": [0.46, 1.12, 0.6, 2.7, 4.2], "optB88-vdW": [0.29, 0.97, 2.2, 4.1, 5.4], "RPBE": [0.46, 1.23, -0.6, 1.8, 3.4], "log10_prefactor": 12.6}, {"step": "Al(N(CH3)2)3* → Al(N(CH3)2)3(g)", "rev-vdW-DF2": [2.68, 2.68, -8.0, -3.2, 0.2], "r²SCAN+rVV10": [2.85, 2.85, -9.8, -4.7, -1.1], "optB88-vdW": [2.7, 2.7, -8.3, -3.4, 0.0], "RPBE": [0.92, 0.92, 10.7, 12.2, 13.1], "log10_prefactor": 20.4}], "H2*": [{"step": "H2* → H2(g)", "values": "as above"}, {"step": "H2* → 2 H*", "note": "Its top is the highest of several saddles.", "rev-vdW-DF2": [-0.25, 0.45, 5.3, 6.2, 6.7], "r²SCAN+rVV10": [-0.32, 0.46, 5.3, 6.2, 6.7], "optB88-vdW": [-0.21, 0.47, 5.2, 6.0, 6.6], "RPBE": [0.02, 0.55, 4.3, 5.3, 6.0], "bonds_at_the_saddle": "H–H 0.78 Å", "log10_prefactor": 10.2}, {"step": "H2* + I* → HI* + H*", "rev-vdW-DF2": [1.19, 1.47, -4.9, -2.4, -0.6], "r²SCAN+rVV10": [1.24, 1.51, -5.3, -2.7, -0.8], "optB88-vdW": [1.24, 1.51, -5.2, -2.6, -0.8], "RPBE": [1.3, 1.53, -5.5, -2.8, -0.9], "bonds_at_the_saddle": "H–H 2.23 Å, H–I 1.66 Å", "log10_prefactor": 10.6}], "N(CH3)2*": [{"step": "N(CH3)2* → CH3NCH2* + H*", "values": "as above"}]}, "the_precursor_alone": {"about": "One dose and purge of the precursor on the clean face at 400 °C, in rev-vdW-DF2's simulation.", "gases_given_off_less_taken_up_per_nm2": {"TiI3(g)": 46, "TiI4(g)": -43, "AlI3(g)": 10, "AlI(g)": 0.3}, "left_on_each_nm2": {"I*": 1.8, "TiI3*": 0.4, "AlI2*": 0.39, "TiI2*": 0.23}, "one_of_its_routes": "1/12 Al3Ti(s) + TiI4(g) → 1/4 AlI3(g) + 13/12 TiI3(g)", "steps": [{"step": "TiI4(g) → TiI4*", "values": "as above"}, {"step": "TiI4* → TiI3* + I*", "values": "as above"}, {"step": "TiI3* → TiI3(g)", "times": "13/12", "rev-vdW-DF2": [3.04, 3.04, -13.8, -8.3, -4.5], "r²SCAN+rVV10": [3.02, 3.02, -13.5, -8.1, -4.3], "optB88-vdW": [2.97, 2.97, -13.0, -7.7, -3.9], "RPBE": [1.77, 1.77, -0.2, 2.9, 5.0], "log10_prefactor": 18.5}, {"step": "1/3 Al3Ti(s) → 1/3 Ti(s) + Al*", "times": "1/4", "reaction_energy_eV": {"rev-vdW-DF2": 0.56, "r²SCAN+rVV10": 0.66, "optB88-vdW": 0.54, "RPBE": 0.55}}, {"step": "Ti(s) → Ti*", "times": "1/12", "reaction_energy_eV": {"rev-vdW-DF2": 0.8, "r²SCAN+rVV10": 0.58, "optB88-vdW": 0.79, "RPBE": 0.67}}, {"step": "Al* + I* → AlI*", "times": "1/4", "values": "as above"}, {"step": "AlI* + I* → AlI2*", "times": "1/4", "values": "as above"}, {"step": "AlI2* + I* → AlI3*", "times": "1/4", "values": "as above"}, {"step": "AlI3* → AlI3(g)", "times": "1/4", "values": "as above"}, {"step": "Ti* + I* → TiI*", "times": "1/12", "rev-vdW-DF2": [-0.76, 0.09, 11.2, 11.4, 11.5], "r²SCAN+rVV10": [-0.86, 0.12, 10.9, 11.1, 11.3], "optB88-vdW": [-0.76, 0.07, 11.5, 11.6, 11.7], "RPBE": [-0.89, 0.06, 11.5, 11.6, 11.7], "bonds_at_the_saddle": "Ti–I 4.96 Å", "log10_prefactor": 12.2}, {"step": "TiI* + I* → TiI2*", "times": "1/12", "rev-vdW-DF2": [-0.56, 0.12, 11.0, 11.2, 11.4], "r²SCAN+rVV10": [-0.5, 0.18, 10.3, 10.7, 10.9], "optB88-vdW": [-0.55, 0.1, 11.3, 11.4, 11.6], "RPBE": [-0.33, 0.27, 9.5, 10.0, 10.3], "bonds_at_the_saddle": "Ti–I 4.71 Å", "log10_prefactor": 12.3}, {"step": "TiI2* + I* → TiI3*", "times": "1/12", "rev-vdW-DF2": [-0.16, 0.17, 10.3, 10.6, 10.9], "r²SCAN+rVV10": [-0.1, 0.2, 10.0, 10.4, 10.6], "optB88-vdW": [-0.13, 0.14, 10.6, 10.9, 11.1], "RPBE": [-0.01, 0.21, 9.9, 10.3, 10.6], "bonds_at_the_saddle": "Ti–I 4.68 Å", "log10_prefactor": 12.1}]}, "by_thermodynamics": {"about": "Each reactant's most favourable overall reaction by itself or with the film, whatever its rate, among the calculated solids and this network's gases, by rev-vdW-DF2's free energy at 300 °C.", "TiI4": "none", "Al(N(CH3)2)3": {"reaction": "12 Al3Ti(s) + [Al(N(CH3)2)3]2(g) → 6 AlN(s) + 12 TiC(s) + 32 Al(s) + 18 H2(g)", "electronic energy, and free energy at 200, 300 and 400 °C with each gas at 1 bar, in eV": {"rev-vdW-DF2": [-12.85, -26.69, -28.69, -30.73], "r²SCAN+rVV10": [-12.94, -26.78, -28.79, -30.83], "optB88-vdW": [-14.06, -27.9, -29.91, -31.94], "RPBE": [-6.8, -20.64, -22.64, -24.68]}, "agreement": "The functionals agree on the sign at 300 °C, where they differ by up to 7.27 eV, or 26% of its mean size."}, "H2": "none"}, "decomposition_in_the_gas": {"method": "Single points in Gaussian bases in our DFT code, on PBE0-D3(BJ) structures, for the single steps that a search with the learned potential OrbMol-v2 found likeliest. Saddles have transition-state theory's rates, and bonds that break without one a ceiling, from rejoining at every collision. The rates are for 10 Pa of the vapour in 100 Pa of N2, and are forward ones alone, so less is lost where the products rejoin. Surfaces, chains and routes of several steps aren't counted, and can be far faster. Against 5 measured rates of silanes' and aluminium alkyls' eliminations at high pressure, the rates were off by a mean factor of 18.1 in ωB97M-V, 19.8 in PBE0-D3(BJ) and 86.0 in r²SCAN-D4. As free-energy barriers, in ωB97M-V, 8 differences between them of over 0.2 eV (0.68 on average) were 29% off, and 100% had the right sign. So ωB97M-V missed our pass mark (tenfold, with differences under 50% off and 85% right in sign). No transition metal's rate was checked, nor the slowing at low pressure. These rates aren't in the simulation.", "TiI4": {"fastest_at_400_°C": "TiI4 → TiI3 + I", "doubts": ["Some of these results are doubtful; see the notes after them."], "log10 of a ceiling on the calculated channels' forward rate per second at 200, 300 and 400 °C": {"ωB97M-V": [-5.8, -2.7, -0.6], "PBE0-D3(BJ)": [-9.5, -5.7, -3.1], "r²SCAN-D4": [-12.3, -7.9, -4.9], "ωB97M(2)": [-12.8, -8.3, -5.2], "CCSD(T)": [-11.4, -7.2, -4.3]}, "notes_on_the_results": {"doubts": ["ωB97M-V's energy of TiI4 → TiI3 + I is 59 kJ/mol below CCSD(T)'s 280 (both electronic), so the main value is unsure."]}}, "Al(N(CH3)2)3": {"fastest_at_400_°C": "Al(N(CH3)2)3 → AlH(N(CH3)2)2 + CH3NCH2", "doubts": ["These are the rates of the route through single Al(N(CH3)2)3 alone, and neither the vapour's rate nor a ceiling on it: at 300 °C it's mostly oligomers, which may decompose far faster by themselves.", "Some of these results are doubtful; see the notes after them."], "log10 of the calculated channels' forward rate per second at 200, 300 and 400 °C": {"ωB97M-V": [-10.5, -5.0, -1.2], "PBE0-D3(BJ)": [-9.6, -4.3, -0.5], "r²SCAN-D4": [-8.3, -3.2, 0.4], "ωB97M(2)": [-10.5, -5.0, -1.2], "CCSD(T)": [-10.8, -5.3, -1.4]}, "notes_on_the_results": {"doubts": ["The splitting of Al2(N(CH3)2)6 isn't counted as decomposition. In ωB97M-V, under 0.1% of the formula units in 10 Pa are single Al(N(CH3)2)3 at 100 °C, and 16.8% at 400 °C. The total lacks their reactions with each other, and the oligomers' own channels."]}}, "H2": {"fastest_at_400_°C": "H2 → 2 H", "log10 of a ceiling on the calculated channels' forward rate per second at 200, 300 and 400 °C": {"ωB97M-V": [-39.8, -31.6, -25.8], "PBE0-D3(BJ)": [-38.0, -30.1, -24.5], "r²SCAN-D4": [-39.4, -31.3, -25.6], "ωB97M(2)": [-39.8, -31.6, -25.8], "CCSD(T)": [-40.2, -31.9, -26.1]}}}}, "simulated_growth": {"about": "Simulated every 25 °C. Growth is the metal's atoms a nm² in the last cycle, and counts from 0.15. It's unlimited, as in chemical vapour deposition, if it's over 30 or if a dose of the precursor by itself still deposits over a quarter as much after 200 to 1,900 s of it, on the shared steps, which lack any traps or routes that this cycle's add. That deposit may then still be changing, by tenfold or more. What one reactant deposits otherwise is named at about that share, and etching is a net loss of the metal. Such rates assume an endless supply of gas. Self-limited growth needn't be saturated, since the cycle may clear the residues that stop a reactant by itself. A window is where growth is self-limited, the metal's share of the deposit is within 9 at.% of the film's, the precursor doesn't go on depositing with its residues, and no foreign solid is named. One is named only if it's favoured at the end of every dose (in unlimited growth, of the precursor's), among the elements and the incomplete set of compounds, nearly all binary, that were calculated. The face also has to hold over one atom a nm² of each of its foreign elements, even if only in whole ligands, so a solid may be favoured within a window too. Of several, the one that gains most for each of its atoms is named, though another may be more stable. All four functionals put every checked deposition from a halide, a carbonyl or RuO4 too far uphill, by about half of its enthalpy's mean size, so a lack of growth, or etching, may be false even where they agree.", "doubt": "TiI3 (which is assumed to be as volatile as TiBr3) leaves as fast as its vapour pressure in the model allows at 200 to 250 °C in r²SCAN+rVV10; 200 to 225 °C in optB88-vdW. That rate is an upper bound, and the pressure can be several powers of ten off, so any etching, onset or end of growth there is unsure. In rev-vdW-DF2 at 375 to 400 °C a dose converts or removes nearly all of the main solid in the one layer within reach, so with a deeper reach it might go on. Near or below the simulated amounts of C* and N*, DFT's layers rebuild the face or react, so their saturation is unsure, and a real face may go on reacting.", "rev-vdW-DF2": {"outcomes": {"50 to 150 °C": "no growth of Al3Ti, with solid TiC favoured", "175 to 200 °C": "no growth of Al3Ti, with solid TiN favoured", "225 to 250 °C": "no growth of Al3Ti, with solid TiC favoured", "275 °C": "no growth of Al3Ti, with solid TiN favoured", "300 to 350 °C": "etching, with solid TiN favoured", "375 °C": "etching, with solid TiC favoured; a dose converts or removes nearly all of the main solid within reach, so the amounts may depend on that assumed depth", "400 °C": "etching, with solid TiN favoured; a dose converts or removes nearly all of the main solid within reach, so the amounts may depend on that assumed depth", "425 to 500 °C": "etching; a dose converts or removes nearly all of the main solid within reach, so the amounts may depend on that assumed depth; the co-reactant by itself, from the clean face, goes on depositing its own metal", "525 to 575 °C": "etching, with solid C favoured; a dose converts or removes nearly all of the main solid within reach, so the amounts may depend on that assumed depth; the co-reactant by itself, from the clean face, goes on depositing its own metal", "600 °C": "etching; a dose converts or removes nearly all of the main solid within reach, so the amounts may depend on that assumed depth; the co-reactant by itself, from the clean face, goes on depositing its own metal", "625 to 650 °C": "the cycles deposit an excess of the co-reactant's metal; the co-reactant by itself, from the clean face, goes on depositing its own metal"}, "°C": [100, 150, 200, 250, 300, 350, 400], "Ti in a cycle": [0.028, 0, 0, -0.028, -0.18, -0.94, -3.7], "Al in a cycle": [0, 0, 0, -0.085, -0.56, -2.8, -11], "Ti from the precursor alone": [0, 0, -0.011, -0.039, "etches all within reach", "etches all within reach", "etches all within reach"], "atoms from Al(N(CH3)2)3 alone, in one dose after a long exposure of the clean face": [0, 0, 0, 0.038, 0, 0.0061, 0.11], "still_changing_in_the_last_cycle": "150 °C", "earlier_cycles_that_did_grow_where_the_last_doesn't,_if_ten_or_more": {"125 °C": 36, "150 °C": 25, "175 °C": 21, "200 °C": 19, "225 °C": 34, "250 °C": 26, "275 °C": 17}, "at_275_°C_where_the_cycles_give_no_growth": {"left_on_each_nm2": {"N*": 13, "C*": 3.4, "TiI3*": 0.9, "TiI2*": 0.76}}}, "r²SCAN+rVV10": {"outcomes": {"50 to 150 °C": "no growth of Al3Ti, with solid TiC favoured", "175 to 225 °C": "no growth of Al3Ti, with solid TiN favoured", "250 to 275 °C": "etching, with solid TiN favoured; the co-reactant by itself, from the clean face, goes on depositing its own metal", "300 to 325 °C": "etching, with solid TiN favoured; a dose converts or removes nearly all of the main solid within reach, so the amounts may depend on that assumed depth", "350 to 450 °C": "etching; a dose converts or removes nearly all of the main solid within reach, so the amounts may depend on that assumed depth", "475 to 650 °C": "etching; a dose converts or removes nearly all of the main solid within reach, so the amounts may depend on that assumed depth; the co-reactant by itself, from the clean face, goes on depositing its own metal"}, "°C": [100, 150, 200, 250, 300, 350, 400], "Ti in a cycle": [0.025, 0.015, -0.0077, -0.44, -3.8, -3.8, -3.8], "Al in a cycle": [-0.026, 0, -0.023, -1.3, -11, -11, -11], "Ti from the precursor alone": [0, -0.013, -0.022, "etches all within reach", "etches all within reach", "etches all within reach", "etches all within reach"], "atoms from Al(N(CH3)2)3 alone, in one dose after a long exposure of the clean face": [0, 0, 0.007, 0.23, 0, 0, 0], "still_changing_in_the_last_cycle": "75 to 100 °C", "earlier_cycles_that_did_grow_where_the_last_doesn't,_if_ten_or_more": {"175 °C": 23, "200 °C": 15, "225 °C": 10}, "at_225_°C_where_the_cycles_give_no_growth": {"left_on_each_nm2": {"N*": 13, "TiI3*": 1.3, "TiI2*": 1.3, "C*": 0.17}}}, "optB88-vdW": {"outcomes": {"50 to 225 °C": "no growth of Al3Ti, with solid TiC favoured", "250 °C": "self-limited growth, off the film's composition, with solid TiC favoured", "275 to 325 °C": "etching, with solid TiC favoured", "350 to 375 °C": "etching, with solid TiC favoured; a dose converts or removes nearly all of the main solid within reach, so the amounts may depend on that assumed depth", "400 to 475 °C": "etching, with solid C favoured; a dose converts or removes nearly all of the main solid within reach, so the amounts may depend on that assumed depth", "500 to 525 °C": "etching; a dose converts or removes nearly all of the main solid within reach, so the amounts may depend on that assumed depth", "550 to 650 °C": "etching, with solid C favoured; a dose converts or removes nearly all of the main solid within reach, so the amounts may depend on that assumed depth; the co-reactant by itself, from the clean face, goes on depositing its own metal"}, "°C": [100, 150, 200, 250, 300, 350, 400], "Ti in a cycle": [0.012, 0.055, 0.087, 0.34, -0.42, -2.0, -3.8], "Al in a cycle": [-0.005, 0, 0.032, 0.46, -1.2, -6.0, -11], "Ti from the precursor alone": [0, 0, -0.0059, "etches all within reach", "etches all within reach", "etches all within reach", "etches all within reach"], "still_changing_in_the_last_cycle": "100 to 125 and 200 to 275 °C", "earlier_cycles_that_did_grow_where_the_last_doesn't,_if_ten_or_more": {"125 °C": 12, "150 °C": 24, "175 °C": 22, "200 °C": 24, "225 °C": 61}, "at_225_°C_where_the_cycles_give_no_growth": {"left_on_each_nm2": {"C*": 12, "N*": 9.9, "Al(N(CH3)2)2*": 0.45}, "most_limiting_step": "None was confirmed. Making N(CH3)2* → CH3NCH2* + H* ten times faster both ways raises the growth a few cycles later from 0.1 to 0.38, the most of 19 tried that pile up no residue, but that gain fades. Over the last 20 of 200 more cycles the mean growth is -0.017 with that haste, and -0.012 without. No other step was followed so long."}}, "RPBE": {"outcomes": {"50 °C": "no growth of Al3Ti, with solid TiH2 favoured", "75 to 100 °C": "no growth of Al3Ti, with solid TiC favoured", "125 to 175 °C": "etching", "200 to 350 °C": "etching; a dose converts or removes nearly all of the main solid within reach, so the amounts may depend on that assumed depth", "375 to 425 °C": "etching; a dose converts or removes nearly all of the main solid within reach, so the amounts may depend on that assumed depth; the co-reactant by itself, from the clean face, goes on depositing its own metal", "450 °C": "no growth of Al3Ti; a dose converts or removes nearly all of the main solid within reach, so the amounts may depend on that assumed depth; the co-reactant by itself, from the clean face, goes on depositing its own metal", "475 to 550 °C": "the cycles deposit an excess of the co-reactant's metal; a dose converts or removes nearly all of the main solid within reach, so the amounts may depend on that assumed depth; the co-reactant by itself, from the clean face, goes on depositing its own metal", "575 to 600 °C": "the cycles deposit an excess of the co-reactant's metal; the co-reactant by itself, from the clean face, goes on depositing its own metal", "625 °C": "the cycles deposit an excess of the co-reactant's metal; a dose converts or removes nearly all of the main solid within reach, so the amounts may depend on that assumed depth; the co-reactant by itself, from the clean face, goes on depositing its own metal", "650 °C": "the cycles deposit an excess of the co-reactant's metal; the co-reactant by itself, from the clean face, goes on depositing its own metal"}, "°C": [100, 150, 200, 250, 300, 350, 400], "Ti in a cycle": [-0.045, -0.41, -1.5, -3.8, -3.8, -3.8, -3.7], "Al in a cycle": [-0.14, -1.2, -4.6, -11, -11, -11, -11], "Ti from the precursor alone": [0.011, "etches all within reach", "etches all within reach", "etches all within reach", "etches all within reach", "etches all within reach", "etches all within reach"], "atoms from Al(N(CH3)2)3 alone, in one dose after a long exposure of the clean face": [0, 0, 0, 0, 0, 0, 2.0], "still_changing_in_the_last_cycle": "50 °C", "earlier_cycles_that_did_grow_where_the_last_doesn't,_if_ten_or_more": {"50 °C": 13, "75 °C": 10}, "at_100_°C_where_the_cycles_give_no_growth": {"left_on_each_nm2": {"N(CH3)2*": 2.0, "Al(N(CH3)2)2*": 0.09}}}, "rev-vdW-DF2, if every adsorbate crowds every other": {"50 to 75 °C": "no growth of Al3Ti", "100 to 225 °C": "no growth of Al3Ti, with solid TiC favoured", "250 to 300 °C": "no growth of Al3Ti, with solid TiN favoured", "325 to 350 °C": "etching, with solid TiN favoured", "375 to 400 °C": "etching, with solid TiN favoured; a dose converts or removes nearly all of the main solid within reach, so the amounts may depend on that assumed depth", "425 °C": "etching; a dose converts or removes nearly all of the main solid within reach, so the amounts may depend on that assumed depth", "450 to 475 °C": "etching; a dose converts or removes nearly all of the main solid within reach, so the amounts may depend on that assumed depth; the co-reactant by itself, from the clean face, goes on depositing its own metal", "500 to 600 °C": "the cycles deposit an excess of the co-reactant's metal; a dose converts or removes nearly all of the main solid within reach, so the amounts may depend on that assumed depth; the co-reactant by itself, from the clean face, goes on depositing its own metal", "625 °C": "the cycles deposit an excess of the co-reactant's metal; the co-reactant by itself, from the clean face, goes on depositing its own metal", "650 °C": "the cycles deposit an excess of the co-reactant's metal; a dose converts or removes nearly all of the main solid within reach, so the amounts may depend on that assumed depth; the co-reactant by itself, from the clean face, goes on depositing its own metal"}, "rev-vdW-DF2, if a metal atom can join or leave the film with one halogen, as at a kink": {"50 to 125 °C": "no growth of Al3Ti, with solid TiC favoured", "150 to 175 °C": "no growth of Al3Ti, with solid TiN favoured", "200 °C": "no growth of Al3Ti, with solid TiC favoured", "225 °C": "no growth of Al3Ti, with solid TiN favoured", "250 °C": "no growth of Al3Ti, with solid TiC favoured", "275 °C": "no growth of Al3Ti, with solid TiN favoured", "300 to 350 °C": "etching, with solid TiN favoured", "375 °C": "etching, with solid TiC favoured; a dose converts or removes nearly all of the main solid within reach, so the amounts may depend on that assumed depth", "400 °C": "etching, with solid TiN favoured; a dose converts or removes nearly all of the main solid within reach, so the amounts may depend on that assumed depth", "425 to 500 °C": "etching; a dose converts or removes nearly all of the main solid within reach, so the amounts may depend on that assumed depth; the co-reactant by itself, from the clean face, goes on depositing its own metal", "525 to 575 °C": "etching, with solid C favoured; a dose converts or removes nearly all of the main solid within reach, so the amounts may depend on that assumed depth; the co-reactant by itself, from the clean face, goes on depositing its own metal", "600 °C": "etching; a dose converts or removes nearly all of the main solid within reach, so the amounts may depend on that assumed depth; the co-reactant by itself, from the clean face, goes on depositing its own metal", "625 to 650 °C": "the cycles deposit an excess of the co-reactant's metal; the co-reactant by itself, from the clean face, goes on depositing its own metal"}}, "one_simulated_cycle": {"about": "Cycle 100 of rev-vdW-DF2's simulation at 400 °C, on each nm². Only the largest amounts are given.", "doses": [{"dose": "TiI4", "gases_given_off_less_taken_up": {"TiI3(g)": 48, "TiI4(g)": -44, "AlI3(g)": 11, "AlI(g)": 0.12}, "left_after_its_purge": {"N*": 13, "TiI2*": 1.1, "C*": 0.84, "TiI3*": 0.38, "I*": 0.33}, "change_in_solids": {"Al3Ti(s)": -3.7, "Ti3Al(s)": -0.038, "TiAl(s)": 0.022}}, {"dose": "Al(N(CH3)2)3", "gases_given_off_less_taken_up": {"TiI4(g)": 0.15, "H2(g)": 0.022, "Al(N(CH3)2)3(g)": -0.0078, "Al(N(CH3)2)2I(g)": 0.0078, "TiI3(g)": 0.0054}, "left_after_its_purge": {"N*": 13, "TiI2*": 1.0, "C*": 0.86, "TiI3*": 0.26, "I*": 0.25}, "change_in_solids": {}}, {"dose": "H2", "gases_given_off_less_taken_up": {"HI(g)": 0.15, "H2(g)": -0.087, "TiI4(g)": 0.044, "HCN(g)": 0.0073, "C2H2(g)": 0.0054}, "left_after_its_purge": {"N*": 13, "TiI2*": 0.98, "C*": 0.84, "I*": 0.2, "TiI3*": 0.19}, "change_in_solids": {"Ti3Al(s)": 0.02}}]}, "simulated_window_up_to_400_°C": {"rev-vdW-DF2": "none", "r²SCAN+rVV10": "none", "optB88-vdW": "none", "RPBE": "none", "agreement": "No functional has one.", "rev-vdW-DF2, if every adsorbate crowds every other": "none", "rev-vdW-DF2, if a metal atom can join or leave the film with one halogen, as at a kink": "none", "self-limited growth, without the window's other conditions": {"rev-vdW-DF2": "none", "r²SCAN+rVV10": "none", "optB88-vdW": "250 °C", "RPBE": "none"}}}